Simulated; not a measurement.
{"property": "binding of a point defect to a dislocation", "host": "Si", "host_structure": "diamond-cubic", "dislocation": "Frank partial of interstitial type", "burgers_vector": "1/3⟨111⟩, 3.14 Å long", "line": "⟨110⟩", "fault_plane": "{111}", "form": "5/7 ring, with every atom fourfold (rings as seen along the line)", "defect": "Ta in place of Si", "series": ["Substitutes for Si, and its vacancy, at the Frank partial of interstitial type in Si, by defect", "Ta in place of Si at the dislocations of Si, by dislocation", "Substitutional Ta at the Frank partial of interstitial type in diamond-cubic elements, by host"], "definition": "The defect's energy in the perfect crystal less that at its best place found at the core, each over the same cell without it, so that a positive value means attraction. The defect is defined by the atoms added and removed, and may take any shape. The main value has the Fermi level at the middle of each method's own gap, and on each side the charge that HSE06 makes stable there, among those found. The cores' own bands keep their filling.", "cell": "A periodic cell of 624 atoms, 15.4 Å long along the line, has two straight dislocations of opposite sign, joined by a ribbon of extrinsic stacking fault. Each lies 19 Å from the nearest other, and the cell was strained to cancel its mean stress, except along the line. One dislocation takes the defect.", "method": "Plane-wave PAW DFT in our DFT code, at 0 K, with no vibrations or spin–orbit coupling. Every run has a cutoff of 330 eV (the middle of its fade, and below the program's default for many elements) and Gaussian smearing of 0.01 eV. r²SCAN relaxed the structures, at its own lattice. The values in HSE06 and a dielectric-dependent r²SCAN hybrid (8.5% exact exchange, which is 1/ε∞ in r²SCAN) are single points on those. Each supercell's energy follows our DFT code's search for lower electronic states, magnetic ones included. The reference is a perfect supercell of 576 atoms with the same length along the line. Forces are under 0.02 eV/Å, at the k-point (¼, ¼, ¼). Charged cells have Kumagai and Oba's correction, with r²SCAN's static permittivity (a mean of 11.7), and the two cells are aligned by the potential at the atoms farthest from the cores. A charge counts only where our own test finds its carriers bound to the defect, and not spread through the cell or along a core. A carrier that only a hybrid's own relaxation would trap is missed.", "search": "At the core the learned potential PET-MAD made 66 relaxations, from unlike sites and from random leaps. At each charge of the main search another learned potential relaxed 46 starts. DFT relaxed 14 structures: the lowest of those and some sites picked for their strain or bonding, and at other charges its own lowest and some with a bond opened. The perfect crystal was searched likewise, with 9 in DFT.", "known_errors": "This kind of calculation missed its small check against measurements. In Si, r²SCAN binds neutral O 44% and neutral B 90% more strongly than measured, and neutral Au 53% more weakly, though measurements average over sites. A weaker check of sites, mostly against images of nitride alloys, passed with 9 of 10: in eight cases in GaN, AlN and diamond (four from one experiment) r²SCAN puts the solute on the observed side of the core, as its size alone would, and in GaN it picks the dislocation that gathers more Al, but not the one that gathers more Mg. Binding energies in other hosts, and the charge levels, are unchecked. In 15 repeats, a cell with 1.8 times the atoms changed r²SCAN's binding by 0.025 eV (3%) on average, and by up to 0.08 eV (20%) for a charged dopant in GaAs. In 5, a longer line changed it by 0.016 eV (1%) on average. In 29 random cases, two searches from different seeds, one twice as wide and neither with exchanges of atoms, gave main values within 0.05 eV in 25. For a vacancy and an interstitial in SiC they differed by 0.6 and 0.7 eV (19 and 66%). In 6 cases the energy at some charge differed by over 0.1 eV, so the other charges and the levels are less sure. On 67 bindings in 14 semiconductors, r²SCAN in VASP differed by 0.024 eV (2%) on average, and at most by 0.18 eV (43%), for Cu in InP. That leaves out five in which VASP ended in another spin state, and those in which it gave no value. In 58 tests of r²SCAN, PBEsol and RPBE on small cells, these settings gave forces within 0.5% of those at 600 eV with the default cores.", "charge": {"at_the_core": 0, "in_the_perfect_crystal": 0}, "binding_energy_eV": {"r²SCAN": 2.13, "HSE06": 2.15, "dielectric-dependent r²SCAN hybrid": 2.14}, "agreement": "All find attraction. They span 0.02 eV, or 1% of their mean size.", "by_charge": {"+1": {"r²SCAN at the core": "6 Si at 2.45–2.74 Å, 0.0 μB", "r²SCAN in the perfect crystal": "4 Si at 2.45–2.74 Å, 0.0 μB", "binding_eV": {"r²SCAN": 2.11, "HSE06": 2.08}}, "0": {"r²SCAN at the core": "5 Si at 2.43–2.64 Å, 1.0 μB", "r²SCAN in the perfect crystal": "4 Si at 2.50 Å, 1.0 μB", "binding_eV": {"r²SCAN": 2.13, "HSE06": 2.15}}, "−1": {"r²SCAN at the core": "5 Si at 2.41–2.62 Å, 0.0 μB, but not stable while the clean core is neutral, so the core itself may hold these carriers", "r²SCAN in the perfect crystal": "4 Si at 2.49 Å, 2.0 μB"}}, "charge_levels": {"about": "Transitions between the charges that count, in eV above the perfect crystal's valence edge, so with no shallow, hydrogen-like ones. HSE06 has only the charges that r²SCAN makes stable in or near its gap, at the core or in the crystal. The core's are given only within the window in which the clean core stays neutral, as judged by the clean array's bands and by opening a bond to trap two carriers.", "r²SCAN": {"crystal's_gap": 0.77, "in_the_perfect_crystal": {"+1/0": 0.15, "0/−1": 0.51}, "window": [0.16, 0.42], "at_the_core": "none found", "binding_eV_with_the_Fermi_level_at_the_window's_ends": [2.13, 2.13]}, "HSE06": {"crystal's_gap": 1.15, "in_the_perfect_crystal": {"+1/0": 0.36, "0/−1": 0.81}, "window": [0.19, 0.8], "at_the_core": {"+1/0": 0.29}, "binding_eV_with_the_Fermi_level_at_the_window's_ends": [2.08, 2.15]}}, "by_place": {"about": "r²SCAN's binding at each unlike place that it relaxed, with the charge 0 there and in the perfect crystal.", "columns": ["x from the core's middle (Å)", "y", "the clean site's volume (% over the crystal's)", "nearest atoms", "binding (eV)"], "rows": [[-2.6, 0.0, 4.7, "5 Si at 2.43–2.64 Å", 2.13], [-1.5, -1.0, 5.0, "6 Si at 2.49–2.80 Å", 2.04], [-0.4, 1.1, -3.9, "8 Si at 2.48–3.00 Å", 1.85], [-0.4, -0.5, -2.9, "6 Si at 2.47–2.75 Å", 1.78], [-3.7, -1.6, 5.0, "9 Si at 2.50–3.11 Å", 1.78], [2.8, 1.7, -11.9, "8 Si at 2.44–2.93 Å", 1.44], [-2.7, 2.3, 10.2, "4 Si at 2.51–2.64 Å", 0.88], [8.2, 10.2, 0.0, "4 Si at 2.50–2.51 Å", 0.06, "between the dislocations"]]}, "structures_in_r²SCAN": {"about": "Of the main states. Atoms are given in Å from the guest, with z along the line, and at the core y normal to {111}. The crystal's nearest neighbours are 2.36 Å apart. A Löwdin charge depends on its basis, and suits only a comparison of the two places.", "clean_core": {"period_ang": 3.85, "in_7.70_ang_of_line": {"rings_of_3_4_5_or_7_atoms": {"5": 4, "7": 6}, "atoms_without_their_four_usual_neighbours": {}}, "shortest_and_longest_bonds_ang": {"Si–Si": [2.26, 2.54]}, "least_and_greatest_bond_angle_deg": [86, 133]}, "at_the_core": {"ang_from_the_core's_middle": 2.6, "side": "away from the extra half-plane (stretched)", "clean_site's_Voronoi_volume_percent_over_the_crystal's": 4.7, "clean_site's_neighbours": {"Si": 4}, "electron's_potential_energy_at_the_clean_site_over_the_far_atoms'_eV": -0.39, "nearest_atoms": "5 Si at 2.43–2.64 Å", "ang_off_its_site": 0.38, "host_atoms_that_moved_over_0.3_bonds": 0, "Lowdin_charge_e": 0.5, "moment_added_to_the_cell_muB": 1.0, "guest's_Hirshfeld_moment_muB": 0.58, "atoms": ["Ta 0.00 0.00 0.00", "Si 0.39 -1.26 -2.04", "Si 0.82 -1.19 2.11", "Si 2.50 -0.31 -0.72", "Si -0.17 2.60 -0.35", "Si -2.46 -0.90 -0.25", "Si 3.20 1.00 1.19", "Si -0.33 -0.08 3.86", "Si -1.40 3.25 1.60", "Si -0.48 -0.07 -3.97", "Si -3.65 -0.05 1.67", "Si 0.76 -3.60 1.73", "Si 2.78 -0.33 3.06", "Si 3.11 0.90 -2.65", "Si -1.42 3.28 -2.25", "Si -2.61 -3.31 -0.28"]}, "in_the_perfect_crystal": {"nearest_atoms": "4 Si at 2.50 Å", "ang_off_its_site": 0.0, "host_atoms_that_moved_over_0.3_bonds": 0, "Lowdin_charge_e": 0.65, "moment_added_to_the_cell_muB": 1.0, "guest's_Hirshfeld_moment_muB": 0.65, "relaxation_volume_from_the_cell's_pressure_ang3": 9.9, "atoms": ["Ta 0.00 0.00 0.00", "Si 1.19 -0.85 -2.03", "Si 1.20 -0.84 2.03", "Si -0.01 2.50 0.01", "Si -2.36 -0.82 0.00", "Si -0.01 0.00 -3.87", "Si -0.01 0.01 3.87", "Si 2.25 3.15 0.00", "Si -2.22 -3.17 0.00", "Si -1.13 3.18 -1.95", "Si -3.38 0.01 1.95", "Si 3.38 -0.01 -1.94", "Si 1.13 -3.19 1.94", "Si -3.38 0.01 -1.95", "Si -1.13 3.19 1.95", "Si 3.39 -0.01 1.95", "Si 1.14 -3.19 -1.95"]}}, "run_times": ["r²SCAN relaxation of the host alone in the dipole's cell, with a search for lower electronic states, in our DFT code (624 atoms): 403 s on 32 vCPUs (AMD EPYC).", "a search of a defect's sites and shapes, with the learned potential PET-MAD, 2 runs (576 to 624 atoms): 345 to 411 s each on 16 vCPUs (AMD EPYC).", "r²SCAN relaxation of the defect in the dipole's cell, with a search for lower electronic states, in our DFT code, 14 runs (624 atoms): 54 to 155 s each on one H100.", "relaxations with a learned potential, and not DFT, 6 runs (576 to 624 atoms): 6 to 12 s each on one shared H100.", "HSE06 single point of the defect in the dipole's cell, with a search for lower electronic states, in our DFT code, 3 runs (624 atoms): 69 to 201 s each on one H100.", "HSE06 single point of the host alone in the dipole's cell, with a search for lower electronic states, in our DFT code (624 atoms): 51 s on one H200.", "r²SCAN relaxation of carriers that the clean core traps, in the dipole's cell, with a search for lower electronic states, in our DFT code, 2 runs (624 atoms): 420 to 443 s each on 32 vCPUs (AMD EPYC).", "dielectric-dependent r²SCAN hybrid single point of the defect in the dipole's cell, with a search for lower electronic states, in our DFT code (624 atoms): 86 s on one H100.", "dielectric-dependent r²SCAN hybrid single point of the host alone in the dipole's cell, with a search for lower electronic states, in our DFT code (624 atoms): 70 s on one H100.", "r²SCAN relaxation of the host alone in the perfect supercell, with a search for lower electronic states, in our DFT code (576 atoms): 321 s on 32 vCPUs (AMD EPYC).", "r²SCAN relaxation of the defect in the perfect supercell, with a search for lower electronic states, in our DFT code, 9 runs (576 atoms): 44 to 143 s each on one H100.", "HSE06 single point of the defect in the perfect supercell, with a search for lower electronic states, in our DFT code, 3 runs (576 atoms): 58 to 212 s each on one H100.", "HSE06 single point of the host alone in the perfect supercell, with a search for lower electronic states, in our DFT code (576 atoms): 47 s on one H100.", "dielectric-dependent r²SCAN hybrid single point of the defect in the perfect supercell, with a search for lower electronic states, in our DFT code (576 atoms): 251 s on one H100.", "dielectric-dependent r²SCAN hybrid single point of the host alone in the perfect supercell, with a search for lower electronic states, in our DFT code (576 atoms): 56 s on one H200."]}